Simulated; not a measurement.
{"formula": "AgHg2InSe4", "space_group": "Cm", "property": "Seebeck coefficient against doping and temperature", "of": {"carriers": "holes"}, "method": {"name": "Boltzmann equation at a constant relaxation time, on HSE06's bands with spin–orbit coupling, as our own script fitted them to its levels and r²SCAN's", "program": "The DFT code and BoltzTraP2 26.3.1", "known_error": "In our tests on five undoped semimetals at 300 K, it had the wrong sign in two, and missed the measured coefficients by 8 to 79 μV/K, while it gave another, Fe₂VAl, a false gap of about 1 eV. In later tests with the DFT code on ScAs and WSi₂, whose bands overlap by over 1 eV, it had the right signs, and missed their small coefficients by up to 7 μV/K. In our tests on 16 doped crystals with gaps under 1 eV in r²SCAN, it missed 66 measured coefficients by 20 μV/K in the median, and nine in ten by under 70."}, "notes": ["BoltzTraP2 interpolated the bands from 261 k-points that symmetry leaves distinct, and misses further points near the edges by about 2 meV.", "The undoped values hang on the gap, and the coefficient above all on the assumption that electrons and holes have the same relaxation time. At 300 K they hold only for a perfect crystal, since a real one's defects can outnumber so few carriers.", "Each mass is that of one parabolic band with as many holes and the same conductivity or Seebeck coefficient. Those are of the holes alone, and count the undoped crystal's own among them.", "The values without an axis are for grains of all orientations side by side. In so low a symmetry the axes are the conductivity's principal ones, which are found anew at each doping and temperature.", "While one sign of carrier conducts, the coefficient depends on how the relaxation time changes with energy, and not on its length. The second set of values has scattering in proportion to the density of states, which in doped crystals missed measurements by more, nearly always falling short, and sometimes had the wrong sign.", "Doping only moves the Fermi level in the static crystal's bands, which is crude at 10²¹ per cm³. Phonon drag and polarons are left out, and whether the crystal can be so doped or so heated isn't calculated.", "The remaining notes are on the crystal's structure and ground state.", "r²SCAN+rVV10 puts Cu's and Ag's filled d levels too high, so such a compound's gap is typically 0.6 to 1.1 eV too narrow, and can close."], "caution": "Some of these results are doubtful; see the notes after them.", "structure": {"cell": {"a": 15.786, "b": 4.29, "c": 7.438, "beta": 116.58}, "sites": [["Ag", "2a", 0, 0, 0], ["Hg", "2a", 0.2285, 0, 0.8406], ["Hg", "2a", 0.7594, 0, 0.4211], ["In", "2a", 0.4927, 0, 0.4447], ["Se", "2a", 0.0417, 0, 0.6841], ["Se", "2a", 0.3079, 0, 0.2674], ["Se", "2a", 0.57, 0, 0.2079], ["Se", "2a", 0.8151, 0, 0.8065]], "relaxed_in": "r²SCAN+rVV10", "starting_structure": "a calculated one, made by putting other elements into a structure from the Materials Project or the Crystallography Open Database and relaxing it with the learned potential PET-OMat"}, "values": {"net_doping_per_cm3": [1e+18, 1e+19, 1e+20, 1e+21], "seebeck_coefficient_microvolt_per_K": {"300 K": [407, 232, 101, 37], "600 K": [-68, 307, 185, 68], "900 K": [-108, 75, 235, 98]}, "seebeck_coefficient_with_scattering_by_density_of_states_microvolt_per_K": {"300 K": [210, 106, 30, 16], "600 K": [-220, -187, 61, 30], "900 K": [-125, -182, -85, 39]}, "seebeck_coefficient_by_axis_microvolt_per_K": {"best conducting": {"300 K": [414, 232, 98, 41], "600 K": [47, 329, 187, 70], "900 K": [-27, 191, 241, 94]}, "second": {"300 K": [381, 226, 116, 10], "600 K": [-188, 257, 185, 52], "900 K": [-180, -76, 218, 109]}, "third": {"300 K": [390, 234, 106, 29], "600 K": [-188, 230, 176, 73], "900 K": [-162, -91, 215, 111]}}, "conductivity_over_relaxation_time_1e18_per_ohm_m_s": {"300 K": [0.075, 0.67, 4.4, 26], "600 K": [0.25, 0.48, 3.8, 25], "900 K": [1.0, 0.8, 3.3, 24]}, "conductivity_over_relaxation_time_by_axis_1e18_per_ohm_m_s": {"best conducting": {"300 K": [0.17, 1.5, 10, 64], "600 K": [0.38, 1.1, 8.7, 60], "900 K": [1.4, 1.4, 7.6, 56]}, "second": {"300 K": [0.03, 0.25, 1.8, 9.1], "600 K": [0.19, 0.2, 1.5, 8.5], "900 K": [0.9, 0.51, 1.3, 8.4]}, "third": {"300 K": [0.025, 0.21, 1.5, 6.6], "600 K": [0.18, 0.17, 1.2, 6.8], "900 K": [0.85, 0.49, 1.1, 7.0]}}, "undoped_seebeck_coefficient_microvolt_per_K": {"300 K": -276, "600 K": -155, "900 K": -120}, "undoped_seebeck_coefficient_with_scattering_by_density_of_states_microvolt_per_K": {"300 K": -403, "600 K": -180, "900 K": -117}, "undoped_seebeck_coefficient_by_axis_microvolt_per_K": {"best conducting": {"300 K": -182, "600 K": -84, "900 K": -51}, "second": {"300 K": -376, "600 K": -214, "900 K": -180}, "third": {"300 K": -360, "600 K": -212, "900 K": -163}}, "undoped_conductivity_over_relaxation_time_1e18_per_ohm_m_s": {"300 K": 0.015, "600 K": 0.34, "900 K": 1.1}, "undoped_conductivity_over_relaxation_time_by_axis_1e18_per_ohm_m_s": {"best conducting": {"300 K": 0.022, "600 K": 0.46, "900 K": 1.4}, "second": {"300 K": 0.012, "600 K": 0.29, "900 K": 0.99}, "third": {"300 K": 0.011, "600 K": 0.28, "900 K": 0.93}}, "undoped_carriers_of_each_sign_per_cm3": {"300 K": 2.7e+16, "600 K": 8e+17, "900 K": 3.4e+18}, "fermi_level_below_the_valence_band_top_eV": {"300 K": [-0.05, 0.01, 0.1, 0.31], "600 K": [-0.17, -0.07, 0.06, 0.3], "900 K": [-0.25, -0.17, 0.01, 0.28]}, "conductivity_mass_in_electron_masses": {"300 K": [0.38, 0.42, 0.63, 1.1], "600 K": [0.61, 0.63, 0.74, 1.1], "900 K": [0.79, 0.8, 0.86, 1.2]}, "seebeck_mass_in_electron_masses": {"300 K": [0.53, 0.58, 0.79, 1.2], "600 K": [0.78, 0.8, 0.91, 1.2], "900 K": [0.95, 0.95, 1.0, 1.2]}, "highest_power_factor_over_relaxation_time_1e10_W_per_m_K2_s": {"300 K": 4.8, "600 K": 15, "900 K": 26}, "doping_at_that_power_factor_per_cm3": {"300 K": 4e+20, "600 K": 3e+20, "900 K": 5e+20}, "seebeck_coefficient_at_that_power_factor_microvolt_per_K": {"300 K": 60, "600 K": 118, "900 K": 141}, "with_a_coefficient_of_at_least_100_microvolt_per_K": {"highest_power_factor_over_relaxation_time_1e10_W_per_m_K2_s": {"300 K": 4.6}, "doping_at_that_power_factor_per_cm3": {"300 K": 7e+19}, "seebeck_coefficient_at_that_power_factor_microvolt_per_K": {"300 K": 114}}, "gap_of_these_bands_eV": 0.23}, "ground_state": {"method": "r²SCAN+rVV10", "program": "dft", "energy_above_hull_meV_per_atom": 29, "magnetic_order": "none"}, "notes_on_the_results": {"notes": ["The bands are r²SCAN's, corrected by a fit to HSE06's own levels at 49 k-points. Near the edges the fit misses a point that is left out of it by about 14 meV, on average.", "The bands have a gap of 0.23 eV, against a gap of 0.01 eV in r²SCAN with spin–orbit coupling. HSE06 was made self-consistent on a thin k-mesh, which can widen a narrow gap by about 0.05 eV.", "Within 0.3 eV of their top, the valence bands have maxima at a point near k = (0.02, 0, −0.03) (one valley) and at a point near k = (0, 0, 0.03) (2 valleys, in one spin–orbit branch, 0.23 eV lower). Here k is in the reciprocal axes of the conventional cell. Near the valence band's top the fit misses one of HSE06's own levels by 27 meV, so a valley there may be only the fit's, and the holes' masses and coefficients may be well off. Valleys with a barrier of under 15 meV between them count as one. Where the coupling parts the spins, a valley that is named for a point may lie beside it.", "If the real crystal has a gap, even HSE06 may leave it too narrow or closed, since the structure was relaxed without one, which can move the bonds that set it.", "The undoped crystal's own electrons and holes change the coefficient by 10 μV/K or more up to 10¹⁹ per cm³ at 600 K and up to 10¹⁹ at 900 K, and the second set's often at heavier doping and lower temperature too. Those values, of which some even have their sign reversed, hang on the gap, and on giving electrons and holes the same relaxation time.", "The highest power factor is sought among the dopings of 10¹⁷ to 10²¹ per cm³ that give the coefficient the carriers' own sign, and leave the Fermi level within 0.5 eV of the gap. At 300 K its coefficient is under 100 μV/K in size, so the carriers' own conduction of heat would leave a poor thermoelectric."]}, "run_times": {"this_property": ["r²SCAN single point, 2 runs (8 atoms): 12 s (48 k-points) and 27 s (200 k-points) on 4 vCPUs (AMD EPYC).", "r²SCAN single point (8 atoms, 432 k-points): 18 s on 16 vCPUs (AMD EPYC).", "r²SCAN single point with band energies (8 atoms, 192 k-points, bands at 283 k-points): 22 s on 16 vCPUs (AMD EPYC).", "r²SCAN single point with band energies, 2 runs (8 atoms, 192 k-points): 32 s (bands at 16 k-points) and 34 s (bands at 22 k-points) on 4 vCPUs (AMD EPYC).", "r²SCAN+SOC single point with band energies, 7 runs (8 atoms, 240 k-points): from 36 s (bands at 58 k-points) to 66 s (bands at 70 k-points) on 16 vCPUs, summing to 6.0 min.", "Gaussian-process model of a hybrid's correction to the bands, 4 runs: 2 to 3 s each on 4 vCPUs (AMD EPYC), summing to 10 s.", "HSE06+SOC single point with band energies, 3 runs (8 atoms, 16 k-points, light settings): from 2.1 min (bands at 12 k-points) to 2.8 min (bands at 18 k-points) on 16 vCPUs (AMD EPYC), summing to 7.4 min.", "BoltzTraP2, band interpolation and Boltzmann transport (8 atoms, 12 bands, 261 irreducible k-points): 31 s on 4 vCPUs (AMD EPYC).", "BoltzTraP2, band interpolation and search for valleys (8 atoms, 12 bands, 261 irreducible k-points): 22 s on 4 vCPUs (AMD EPYC).", "Together these used 4.0 vCPU-hours."]}}